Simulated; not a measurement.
{"material": "amorphous LaAlO₃", "defect": "V in place of Al", "method": "These results are calculated by density functional theory, in the hybrid HSE06 unless a key names another functional. The film is modelled by 6 periodic cells, with no surface, which were chosen from 8 for a low energy and a wide gap. First the learned potential PET-MAD-S 1.6 quenched them from the melt at about 60 K/ps, with springs to keep hot anions from pairing. r²SCAN then aged each by keeping whichever of over 100 local disturbances lowered it, and r²SCAN+rVV10 relaxed it to zero stress. Plain r²SCAN then relaxed its atoms once more. Each site is a random Al atom of a cell. The film only relaxes about the defect, and isn't melted or annealed with it, so an impurity that was there during growth may be bonded otherwise. Our plane-wave PAW DFT code relaxed each charge at fixed volume and spin, first in r²SCAN (500 eV) from distorted starts and from the neighbouring charges' structures, and then in HSE06 (450 eV) from the best of those, at the k-point (¼, ¼, ¼), with Γ too for the band edges. Spin–orbit coupling and zero-point motion are left out. Charged cells have Kumagai and Oba's correction, and vertical levels that of Gake et al., both in our own code, with the film's dielectric constants from perturbation theory in r²SCAN, at Γ in one to three of its cells.", "known_error": "In our tests, mostly on vacancies, H and main-group guests in oxides and nitrides, a site's thermodynamic level in HSE06 moved by 0.05 eV in VASP at the same structures (root mean square), by 0.2 in a cell four times as large, and by 0.2 with 60% more starts, which moved a mean of six sites by 0.1. Most hardly moved, and a few by 1 eV or more. Those starts moved HSE06's vertical levels by 0.4 eV, and formation energies in both HSE06 and r²SCAN by 0.2, apart from two sites in Si₃N₄. Where we compared them, HSE06's gaps of such cells lay from about 1.5 eV under measured ones (SiO₂ and AlN) to about 1 over (Nb₂O₅), so whether a level near an edge is in a real film's gap isn't settled.", "check_against_measurements": "In HSE06, eleven vertical levels in amorphous oxides were 0.9 eV from measured absorption, photoemission and detrapping energies (root mean square), which misses our bar of 0.6, though an absorption also has the attraction that these leave out. The error in a change was 1.2 eV, against 2.1 for predicting none. HSE06's thermodynamic levels in two silicate glasses failed against redox potentials in melts: under 80% of pairs were in order, and changes were worse than predicting none. A melt compensates each charge and these cells don't, and the errors follow the defect's charge, by about 1 eV for each unit.", "definitions": "A level is the Fermi level at which two relaxed charges are equal in energy, whatever barrier lies between them. A vertical level keeps the atoms of its first charge, and has no attraction between electron and hole. Each method's edges are its own highest filled and lowest empty levels of the same cell with nothing added. They can be tail states, and they and the film's own traps can lie on the miscoordinated atoms that a fast quench leaves. U is the level at which a charge gains an electron less that at which it loses one. It is given only at sites where every carrier is on or beside the defect, and the spin on the V changes in both steps with no bond between anions made or broken, so its mean needn't be the difference of the mean levels. A carrier counts as spread if under about half of it lies in a sphere of 15 atoms' volume. So small a cell can't hold a shallow, hydrogen-like state. A state with no unpaired electron is spin-restricted. Each method has its own state of each charge, which is the lowest that it found, except that one with a spread carrier has to be 0.7 eV lower to count, and one with a carrier trapped elsewhere 0.5 eV. Charges that weren't tried can be lower, as the film itself can trap further carriers. A bond is any contact within 0.45 Å of the covalent radii's sum that no third atom bridges at over 80°. Formation energies have the Fermi level at the method's own valence edge, and exchange atoms with bcc V and fcc Al. They leave out what the glass itself gained, where undoing the defect shows a gain. If the V held all the change, its formal valence would be the charge plus 3. An atom's spin or share is that in its Voronoi cell.", "charges_tried": ["+2", "+1", "0", "−1"], "site": "6 of 6", "place_angstrom": [1.31, 3.86, 5.98], "bonds_of_the_Al_that_was_there_in_r2scan": "O at 1.73, O at 1.81, O at 1.86, O at 1.86, O at 1.87 Å", "the_host_cells_atoms_by_number_of_bonds_in_r2scan": {"Al": {"4": 16, "5": 5}, "La": {"6": 9, "7": 7, "8": 5}, "O": {"3": 21, "4": 41, "5": 1}}, "structure_before_relaxing_made_from_the_r2scan_host": {"lattice_angstrom": [[11.279, -0.109, -0.594], [-0.114, 11.239, 0.121], [-0.589, 0.108, 11.997]], "positions_angstrom": {"Al1": [9.94, 8.57, 10.46], "Al2": [10.45, 3.43, 3.3], "Al3": [5.85, 9.24, 1.19], "Al4": [0.14, 8.69, 5.21], "Al5": [9.59, 3.07, 6.33], "Al6": [3.1, 6.09, 8.29], "Al7": [7.46, 5.96, 12.18], "Al8": [9.51, 1.26, 1.74], "Al9": [6.97, 2.63, 9.95], "Al10": [7.73, 1.95, 4.01], "Al11": [1.02, 6.56, 10.64], "Al12": [4.09, 8.03, -1.28], "Al13": [3.2, 5.83, 5.51], "Al14": [5.57, 4.39, 4.13], "Al15": [6.9, 6.48, 2.33], "Al16": [8.65, 10.23, 0.07], "Al17": [3.39, 0.26, 1.31], "Al18": [0.38, 6.06, 7.49], "Al19": [2.9, 1.43, 7.67], "Al20": [5.07, 5.32, 10.15], "La21": [3.29, 6.24, 1.86], "La22": [3.0, 9.24, 7.44], "La23": [2.47, 3.36, 10.62], "La24": [6.49, 8.39, 9.4], "La25": [5.67, 3.47, 7.23], "La26": [9.36, 8.52, 7.25], "La27": [5.06, 0.09, 10.19], "La28": [9.08, 5.77, 5.07], "La29": [-0.38, 6.76, 2.0], "La30": [3.41, 9.26, 3.7], "La31": [6.19, -0.03, 6.46], "La32": [8.96, 0.56, 8.91], "La33": [5.91, 2.95, 1.12], "La34": [8.55, 9.72, 3.63], "La35": [10.47, 3.39, 11.4], "La36": [0.28, 0.66, 5.88], "La37": [0.44, 10.24, 2.09], "La38": [1.14, 11.13, 10.22], "La39": [2.35, 2.95, 2.93], "La40": [5.87, 7.34, 5.69], "La41": [8.49, 5.42, 9.06], "O42": [10.05, 6.24, 7.57], "O43": [7.8, 10.11, 7.71], "O44": [4.28, 4.52, 11.52], "O45": [10.02, 9.05, 0.05], "O46": [1.57, 4.68, 1.62], "O47": [5.45, 8.87, -0.49], "O48": [0.56, 2.77, 4.67], "O49": [4.42, 1.54, 6.82], "O50": [6.34, 4.17, 9.41], "O51": [10.55, 2.68, 1.72], "O52": [10.29, 0.15, 2.89], "O53": [5.69, 7.78, 2.22], "O54": [6.78, 5.72, 3.92], "O55": [6.08, 1.93, 11.24], "O56": [4.24, 6.98, 9.54], "O57": [7.68, 0.33, 4.65], "O58": [6.68, 1.51, 8.58], "O59": [2.32, 4.55, 4.65], "O60": [10.34, 9.75, 5.46], "O61": [2.46, 0.36, 2.83], "O62": [4.8, 9.48, 5.58], "O63": [2.11, 10.65, 0.44], "O64": [2.74, 9.44, 9.84], "O65": [7.03, 6.85, 7.61], "O66": [8.15, 7.94, 5.11], "O67": [3.2, 1.43, 9.42], "O68": [1.76, 11.21, 7.68], "O69": [3.74, 1.91, 0.81], "O70": [6.9, 5.05, 1.28], "O71": [7.93, 1.84, 2.27], "O72": [5.0, 10.03, 8.38], "O73": [-0.17, 7.5, 11.46], "O74": [1.76, 8.05, 2.31], "O75": [3.71, 7.02, 6.89], "O76": [9.73, 0.44, 0.22], "O77": [6.35, 2.88, 4.53], "O78": [10.95, 4.28, 6.1], "O79": [9.6, 5.23, -0.3], "O80": [10.29, 5.15, 3.21], "O81": [9.19, 2.9, 4.52], "O82": [7.48, 9.91, 1.35], "O83": [4.47, 4.18, 2.79], "O84": [6.51, 6.32, 10.75], "O85": [10.36, 9.87, 9.31], "O86": [1.48, 6.78, 8.87], "O87": [7.29, 10.44, 10.52], "O88": [0.49, 1.96, 10.84], "O89": [10.61, 8.47, 3.05], "O90": [1.66, 9.57, 5.23], "O91": [8.7, 2.83, 9.94], "O92": [10.01, 1.5, 6.92], "O93": [2.48, 7.03, 11.57], "O94": [4.65, 10.42, 1.75], "O95": [8.7, 7.77, 9.56], "O96": [3.88, 4.6, 8.82], "O97": [0.07, 7.25, 6.17], "O98": [4.83, 4.97, 5.63], "O99": [0.63, 4.86, 10.64], "O100": [8.22, 4.0, 6.88], "O101": [8.39, 7.03, 1.53], "O102": [3.68, 6.97, 4.21], "O103": [1.99, 5.31, 6.94], "O104": [1.78, 2.51, 6.96], "V105": [1.31, 3.86, 5.98]}}, "gap_in_hse06_ev": 5.2, "gap_in_r2scan_ev": 4.15, "levels": [{"charges": "+2/+1", "above_valence_edge_in_hse06_ev": 1.31, "below_conduction_edge_in_hse06_ev": 3.89, "above_valence_edge_in_r2scan_ev": 1.04}, {"charges": "+1/0", "above_valence_edge_in_hse06_ev": 3.08, "below_conduction_edge_in_hse06_ev": 2.12, "above_valence_edge_in_r2scan_ev": 2.62}, {"charges": "0/−1", "above_valence_edge_in_hse06_ev": 4.63, "below_conduction_edge_in_hse06_ev": 0.57, "above_valence_edge_in_r2scan_ev": 3.86}], "vertical_levels": [{"from_charge": "+2", "to_charge": "+1", "above_valence_edge_in_hse06_ev": 2.55, "below_conduction_edge_in_hse06_ev": 2.66}, {"from_charge": "+1", "to_charge": "+2", "above_valence_edge_in_hse06_ev": 0.16, "below_conduction_edge_in_hse06_ev": 5.04}, {"from_charge": "+1", "to_charge": "0", "above_valence_edge_in_hse06_ev": 4.5, "below_conduction_edge_in_hse06_ev": 0.7}, {"from_charge": "0", "to_charge": "+1", "above_valence_edge_in_hse06_ev": 1.73, "below_conduction_edge_in_hse06_ev": 3.47}, {"from_charge": "−1", "to_charge": "0", "above_valence_edge_in_hse06_ev": 3.09, "below_conduction_edge_in_hse06_ev": 2.11}], "u_by_charge_in_hse06_ev": {"+1": 1.77, "0": 1.55}, "states_in_hse06": [{"charge": "+2", "unpaired_electrons": 0, "lowest_of_the_charges_tried_at_fermi_levels": "below 1.31 eV", "formation_energy_in_r2scan_ev": -1.42, "correction_included_in_hse06_ev": 0.64, "bonds_of_the_added_V": "O at 1.65, O at 1.74, O at 1.79, O at 1.85, O at 1.88 Å", "unpaired_electrons_tried_in_either_method": [0], "starts": {"HSE06": 1, "r²SCAN": 7}, "largest_force_ev_per_angstrom": 0.019, "relaxed_positions_of_atoms_that_moved_over_0.15_angstrom": {"La36": [0.2, 0.53, 5.84], "La39": [2.46, 2.87, 2.84], "O59": [2.51, 4.31, 4.84], "O103": [1.91, 5.4, 6.82], "O104": [1.87, 2.65, 7.07]}}, {"charge": "+1", "unpaired_electrons": 1, "carriers": "on or beside the defect", "lowest_of_the_charges_tried_at_fermi_levels": "above 1.31 eV and below 3.08 eV", "formation_energy_in_r2scan_ev": -0.38, "correction_included_in_hse06_ev": 0.2, "bonds_of_the_added_V": "O at 1.68, O at 1.82, O at 1.91, O at 1.91, O at 1.91 Å", "atoms_with_most_spin": [{"atom": "V105", "spin": 0.95}], "unpaired_electrons_tried_in_either_method": [1], "starts": {"HSE06": 1, "r²SCAN": 9}, "largest_force_ev_per_angstrom": 0.044, "relaxed_positions_of_atoms_that_moved_over_0.15_angstrom": {"O104": [1.84, 2.6, 7.09]}}, {"charge": "0", "unpaired_electrons": 2, "carriers": "on or beside the defect", "lowest_of_the_charges_tried_at_fermi_levels": "above 3.08 eV and below 4.63 eV", "formation_energy_in_r2scan_ev": 2.24, "bonds_of_the_added_V": "O at 1.81, O at 1.87, O at 1.94, O at 1.98, O at 2.01 Å", "atoms_with_most_spin": [{"atom": "V105", "spin": 1.79}], "unpaired_electrons_tried_in_either_method": [0, 2], "starts": {"HSE06": 1, "r²SCAN": 10}, "largest_force_ev_per_angstrom": 0.034, "relaxed_positions_of_atoms_that_moved_over_0.15_angstrom": {"O46": [1.66, 4.52, 1.56], "O48": [0.57, 2.65, 4.48], "O51": [10.39, 2.72, 1.63]}}, {"charge": "−1", "unpaired_electrons": 3, "carriers": "on or beside the defect", "lowest_of_the_charges_tried_at_fermi_levels": "above 4.63 eV", "formation_energy_in_r2scan_ev": 6.1, "correction_included_in_hse06_ev": 0.02, "bonds_of_the_added_V": "O at 1.98, O at 1.99, O at 2.02, O at 2.05, O at 2.11 Å", "atoms_with_most_spin": [{"atom": "V105", "spin": 2.55}], "other_minima": [{"uncorrected_energy_over_this_in_hse06_ev": 0.22, "unpaired_electrons": 1, "carriers": "some trapped elsewhere in the film"}], "unpaired_electrons_tried_in_either_method": [1, 3], "starts": {"HSE06": 2, "r²SCAN": 14}, "largest_force_ev_per_angstrom": 0.025, "relaxed_positions_of_atoms_that_moved_over_0.15_angstrom": {"La21": [3.22, 6.14, 1.96], "La36": [0.19, 0.81, 5.97], "La39": [2.52, 2.84, 2.94], "O46": [1.77, 4.35, 1.44], "O48": [0.62, 2.61, 4.37], "O51": [10.31, 2.75, 1.62], "O53": [5.68, 7.65, 2.11], "O59": [2.39, 4.78, 4.34], "O69": [3.85, 1.77, 0.8], "O78": [10.87, 4.34, 6.24], "O83": [4.63, 4.11, 2.78], "O102": [3.82, 7.03, 4.22], "O103": [2.04, 5.48, 6.85], "O104": [1.58, 2.43, 7.05], "V105": [1.33, 3.93, 5.77]}}]}